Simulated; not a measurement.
{"formula": "Mg2SnSiAs4", "space_group": "I-4", "property": "band gap", "method": {"name": "HSE06, without phonons or spin–orbit coupling, but for the values that name the coupling", "program": "dft", "known_error": "In our tests on 150 semiconductors to which it gave 1 to 4 eV, HSE06 missed the measured gap by 0.3 eV on average, and was up to about 1 eV too narrow in ionic ones."}, "notes": ["The change that spin–orbit coupling makes to the gap is from HSE06 made self-consistent with it.", "In our tests on 16 gaps under 4 eV, HSE06 with the coupling was 0.2 eV narrower than measured on average, and it can be 1 eV narrower in an ionic crystal."], "structure": {"cell": {"a": 5.98, "c": 11.289}, "sites": [["Mg", "2a", 0, 0, 0], ["Mg", "2c", 0, 0.5, 0.25], ["Sn", "2b", 0, 0, 0.5], ["Si", "2d", 0, 0.5, 0.75], ["As", "8g", 0.2298, 0.268, 0.8665]], "relaxed_in": "r²SCAN+rVV10", "starting_structure": "a calculated one from the Open Quantum Materials Database"}, "values": {"band_gap_eV": 1.89, "gap_type": "direct", "valence_top_at": "Γ", "conduction_bottom_at": "Γ", "least_direct_gap_eV": 1.89, "band_gap_with_spin_orbit_eV": 1.81, "least_direct_gap_with_spin_orbit_eV": 1.81}, "ground_state": {"method": "r²SCAN+rVV10", "program": "dft", "energy_above_hull_meV_per_atom": 3, "band_gap_eV": 1.59, "band_gap_with_spin_orbit_eV": 1.53, "magnetic_order": "none"}, "run_times": {"this_property": ["HSE06 single point with band energies (8 atoms, 4×4×4 k-mesh, bands at 3 k-points): 45 s on 16 vCPUs (AMD EPYC).", "HSE06 single point (8 atoms, 16 k-points): 13 s on 16 vCPUs (AMD EPYC).", "HSE06+SOC single point (8 atoms, 16 k-points): 49 s on 16 vCPUs (AMD EPYC).", "Together these used 29 vCPU-minutes."]}}